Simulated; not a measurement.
{"formula": "LaCuW2O8", "space_group": "P-1", "property": "effective masses", "method": {"name": "r²SCAN without spin–orbit coupling or phonons, as the bare bands' conductivity masses, averaged over each edge's carriers at 300 K", "program": "The DFT code and BoltzTraP2 26.3.1"}, "notes": ["A carrier's mass is the harmonic mean over directions.", "The distance to the next band is the least at one k-point, among the states within 0.1 eV of the edge.", "Spin–orbit coupling on its heavy atoms can change the masses markedly.", "Values are capped at 50 mₑ. A heavier mass is only rough, and the interpolation's noise can make it far too light.", "Coordinates of k are in the reciprocal axes of the conventional cell.", "The remaining notes are on the crystal's structure and ground state.", "r²SCAN binds monovalent Cu in oxides too weakly against divalent Cu and the metal, by about 0.1 eV for each Cu atom in our test against measurement. So it makes Cu₂O unstable against CuO and Cu, though the real one is stable.", "r²SCAN puts Cu's and Ag's filled d levels too high, so such a compound's gap is typically 0.8 to 1.5 eV too narrow, and can close."], "caution": "Some of these results are doubtful; see the notes after them.", "structure": {"cell": {"a": 7.235, "b": 7.453, "c": 7.653, "alpha": 115.33, "beta": 115.44, "gamma": 90.98}, "sites": [["La", "2i", 0.1797, 0.2823, 0.4537], ["Cu", "2i", 0.2252, 0.6914, -0.0341], ["W", "2i", 0.2703, 0.2999, 0.0312], ["W", "2i", 0.3565, 0.9002, 0.7074], ["O", "2i", 0.052, 0.3092, 0.0883], ["O", "2i", 0.1495, 0.9962, 0.8041], ["O", "2i", 0.1802, 0.6476, 0.5567], ["O", "2i", 0.1987, 0.371, 0.8189], ["O", "2i", 0.2942, 0.9856, 0.5136], ["O", "2i", 0.3883, 0.1683, 0.2531], ["O", "2i", 0.4611, 0.5292, 0.2636], ["O", "2i", 0.4814, 0.8261, 0.0116]], "relaxed_in": "r²SCAN", "starting_structure": "a measured one from the Crystallography Open Database"}, "values": {"electron_mass_mₑ": 4.1, "electron_masses_by_direction_mₑ": {"at 10° from [1−10]": 2.1, "at 18° from the normal to the ab plane": 5.5, "at 8° from [11−1]": 14}, "electron_density_of_states_mass_mₑ": 6.1, "effective_density_of_conduction_states_at_300_K_per_cm3": 3.8e+20, "conduction_bottom_at": "near k = (0.3, −0.19, 0.23)", "distance_to_the_next_conduction_band_eV": 0.24, "hole_mass_mₑ": 4.7, "hole_masses_by_direction_mₑ": {"at 22° from b": 2.2, "at 21° from a": 5.6, "normal to the ab plane": "over 50"}, "hole_density_of_states_mass_mₑ": 7.1, "effective_density_of_valence_states_at_300_K_per_cm3": 4.7e+20, "valence_top_at": "zone-boundary point k = (0, 0.5, 0)", "distance_to_the_next_valence_band_eV": 0.04}, "ground_state": {"method": "r²SCAN", "program": "dft", "energy_above_hull_meV_per_atom": 13, "magnetic_order": "none"}, "notes_on_the_results": {"notes": ["Holes, whose edge lies at the zone-boundary point k = (0, 0.5, 0): 2.18 mₑ at 22° from b, 5.61 at 21° from a and 240 normal to the ab plane, with a harmonic mean of 4.67. Their density-of-states mass, with all bands and valleys, is 7.10 mₑ. At the edge's own wavevector, the next band lies 0.10 eV lower. Among the states within 0.1 eV of the edge, that vertical distance falls to about 0.04 eV.", "The gap of these bands, 1.50 eV, is well under HSE06's with spin–orbit coupling, 2.65, so their edges may be other states than the real ones, or have other shapes."], "on_the_method": {"known_error": "We have no test on bands as narrow as its electrons' and holes', whose masses depend strongly on the functional, and whose real carriers often hop as small polarons."}}, "run_times": {"this_property": ["r²SCAN single point with band energies, 5 runs (24 atoms, 36 k-points): from 8 s (bands at 2 k-points) to 29 s (bands at 320 k-points) on 16 vCPUs (AMD EPYC), summing to 1.8 min.", "BoltzTraP2, band interpolation and Boltzmann transport (24 atoms, 8 bands, 356 irreducible k-points): 8 s on 4 vCPUs (AMD EPYC).", "Together these used 29 vCPU-minutes."]}}